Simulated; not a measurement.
{"formula": "PdVS2", "space_group": "P-6m2", "property": "surface energy and work function", "of": {"face": "(1 0 -1 0)", "terminations": ["PdS2, with V at 0.90 Å beneath it as cut", "V, with PdS2 at 0.90 Å beneath it as cut"]}, "method": {"name": "r²SCAN on a slab", "program": "dft", "known_error": "In our r²SCAN tests, work functions were 0.2 eV too low on average and up to 0.7 (37 faces of 16 crystals), and five elements' mean surface energies within 21% of measurement; compounds' are untested."}, "notes": ["The surface stress is rough: in our test on one face of a metal, it went from 0.8 to 1.9 N/m with the mesh and the thickness.", "The cut breaks 8.5 V–S (2.32 Å) and 8.5 V–V (3.13 Å) bonds per nm², for the two new faces together.", "The slab's two sides differ, so its energy and stress are their means, and any pair of numbers is in the order of the terminations.", "The slab is bare and stoichiometric. A learned potential (PET-OMat) chose its cut and starting positions, from which r²SCAN relaxed it, with its middle held. A reconstruction may have been missed, and no other thickness was tried."], "values": {"mean_surface_energy_J_per_m2": 1.0, "work_function_eV": [5.84, 3.89], "mean_tensile_surface_stress_averaged_over_directions_N_per_m": 0.2, "outer_atoms_move_out_from_slab_middle_A": [{"Pd": -0.39, "S": 0.06}, {"V": -0.36}]}, "structure": {"cell": {"a": 3.129, "c": 7.508}, "sites": [["Pd", "1a", 0, 0, 0], ["V", "1d", "1/3", "2/3", 0.5], ["S", "2g", 0, 0, 0.3052]], "relaxed_in": "r²SCAN", "starting_structure": "a calculated one from the Alexandria database", "slab": {"atoms": 16, "thickness_A": 10.8, "surface_cell": {"a": 3.13, "b": 7.51, "gamma": 90.0}}}, "ground_state": {"method": "r²SCAN", "program": "dft", "energy_above_hull_meV_per_atom": 100, "magnetic_order": "none"}, "notes_on_the_results": {"notes": ["The remaining notes are on the crystal's structure and ground state.", "Another structure of this formula, one from OQMD in space group P6_3/mmc, lies 8 meV per atom below the crystal."]}, "run_times": {"this_property": ["The learned potential PET-OMat, first guess at the structure, which DFT may not use (4 atoms): 8 s on 4 vCPUs (AMD EPYC).", "The learned potential PET-OMat, screening and relaxations of candidate slabs, 3 runs (at most 96 atoms): from 24 s (1 face) to 3.8 min (12 faces) on 16 vCPUs, summing to 5.2 min.", "r²SCAN relaxation in a fixed cell, 3 runs (16 atoms, 60 k-points, cell with vacuum, 5 steps): 17 to 27 s each on 16 vCPUs (AMD EPYC), summing to 68 s.", "r²SCAN relaxation in a fixed cell (8 atoms, 144 k-points, cell with vacuum, 4 steps): 15 s on 4 vCPUs (AMD EPYC).", "r²SCAN single point, 3 runs (16 atoms, cell with vacuum): from 23 s (126 k-points) to 53 s (144 k-points) on 16 vCPUs, summing to 1.8 min.", "r²SCAN single point, 4 runs: from 15 s (4 atoms, 2,916 k-points) to 90 s (4 atoms, 3,276 k-points) on 4 vCPUs, summing to 3.1 min.", "Together these used 2.4 vCPU-hours.", "These runs were for 4 cuts of its faces together."]}}